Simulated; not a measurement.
{"formula": "Ca3HfNb3N8", "space_group": "R-3m", "property": "relaxed structure and formation energy", "method": {"name": "r²SCAN", "program": "dft", "known_error": "On compounds other than oxides and halides in our tests, it missed measured formation enthalpies by 0.06 eV per atom and volumes by 1.6% on average. Its competing phases and elements may have used any of our builds. Put on one zero, their energies agreed within 0.13 meV per atom in nine of ten, but about one magnetic run in fifty ended in another state."}, "notes": ["A learned potential took the relaxation's first steps, and DFT finished it. No distortion of lower symmetry was looked for, except any that an order of spins or orbitals brings, so the crystal may be unstable against one.", "The values with spin–orbit coupling rest on a further run, with no atom moved. All the others leave it out.", "The hull is built from a list of measured and predicted phases of these elements, in the same method. Most of those were relaxed by a learned potential and then loosely by DFT, which in a few left the potential's cell as it was.", "In our tests the cohesive energies of 22 transition metals missed by 0.4 eV per atom on average, and a compound carries its elements' errors in proportion.", "The states at the Fermi level are averaged over about 0.1 eV.", "A label such as N1 counts that element's sites, in the structure's order.", "The formation energy is relative to fcc Ca, hcp Hf, bcc Nb and N₂ molecules.", "Our list of phases has no other structure of this formula, so none was compared."], "values": {"formation_energy_eV_per_atom": -1.382, "energy_above_hull_meV_per_atom": 60, "cohesive_energy_eV_per_atom": 6.06, "band_gap_eV": 0.0, "states_at_fermi_level_per_eV_per_atom": 0.16, "unenhanced_sommerfeld_coefficient_mJ_per_K2_per_mol_of_atoms": 0.39, "density_g_per_cm3": 5.92, "volume_Å3_per_atom": 12.9, "magnetic_order": "none", "formation_energy_with_spin_orbit_eV_per_atom": -1.382, "band_gap_with_spin_orbit_eV": 0.0, "states_at_fermi_level_with_spin_orbit_per_eV_per_atom": 0.16, "dimensions_of_bonding": 3, "is_polar": false, "nearest_neighbours_Å": {"Nb–N": 2.13, "Hf–N": 2.17, "Ca–N": 2.42}, "neighbours": {"Ca": "6 N (2 at 2.42 and 4 at 2.49 Å) [CaN₆ octahedron, angles 80 to 100°]", "Hf": "6 N at 2.17 Å and 6 Nb at 3.16 Å [HfN₆ octahedron, angles 84 to 96°]", "Nb": "6 N (4 at 2.13 and 2 at 2.18 Å), 4 Nb at 3.16 Å and 2 Hf at 3.16 Å [NbN₆ octahedron, angles 86 to 94°]", "N1": "3 Nb at 2.18 Å and 3 Ca at 2.42 Å", "N2": "2 Nb at 2.13 Å, 1 Hf at 2.17 Å and 2 Ca at 2.49 Å"}, "shortest_distances_of_other_pairs_Å": {"Ca–Ca": 3.16, "Ca–Hf": 3.34, "Ca–Nb": 3.34}, "lowest_mixture_of_other_formulas": [{"formula": "CaNb2N4", "space_group": "Cmcm", "share_of_atoms": 0.4, "formation_energy_eV_per_atom": -1.25, "structure_is_by_analogy": true}, {"formula": "CaHfN2", "space_group": "R-3m", "share_of_atoms": 0.267, "formation_energy_eV_per_atom": -1.818, "structure_is_from": "the Materials Project"}, {"formula": "Ca2NbN3", "space_group": "Cmc2_1", "share_of_atoms": 0.229, "formation_energy_eV_per_atom": -1.413, "structure_is_from": "our own calculations"}, {"formula": "Nb5N6", "space_group": "P6_3/mcm", "share_of_atoms": 0.105, "formation_energy_eV_per_atom": -1.285, "structure_is_from": "the Materials Project"}], "energy_above_that_mixture_meV_per_atom": 60}, "structure": {"cell": {"a": 6.314, "c": 16.81}, "sites": [["Ca", "9d", 0.5, 0, 0.5], ["Hf", "3a", 0, 0, 0], ["Nb", "9e", 0.5, 0, 0], ["N", "6c", 0, 0, 0.2617], ["N", "18h", 0.164, 0.836, 0.5999]], "relaxed_in": "r²SCAN", "before_relaxation": {"source": "a calculated one from the Alexandria database", "space_group": "R-3m", "cell": {"a": 6.352, "c": 16.94}, "sites": [["Ca", "9d", 0.5, 0, 0.5], ["Hf", "3a", 0, 0, 0], ["Nb", "9e", 0.5, 0, 0], ["N", "6c", 0, 0, 0.2608], ["N", "18h", 0.1647, 0.8353, 0.5993]]}}, "notes_on_the_results": {"notes": ["Through its 6 N, Ca shares edges with 4 Ca, 2 Hf and 4 Nb, and corners with 6 Nb. Through its 6 N, Hf shares edges with 6 Ca and 6 Nb. Through its 6 N, Nb shares edges with 4 Ca, 2 Hf and 4 Nb, and corners with 6 Ca.", "No lower state came from starting with parallel spins."]}, "run_times": {"relaxation_and_ground_state": ["The learned potential PET-MAD, first guess at the structure, which DFT may not use (15 atoms): 12 s on 4 vCPUs (AMD EPYC).", "r²SCAN single point, 5 runs (15 atoms): from 13 s (6×6×6 k-mesh, light settings) to 25 s (6×6×6 k-mesh, spin-polarised, light settings) on 4 vCPUs (AMD EPYC), summing to 87 s.", "r²SCAN relaxation (15 atoms, 6×6×6 k-mesh, 6 steps): 11 s on 16 vCPUs (AMD EPYC).", "r²SCAN single point with band energies (15 atoms, 320 k-points, bands at 162 k-points): 15 s on 16 vCPUs (AMD EPYC).", "r²SCAN single point with density of states (15 atoms, 100 k-points, 800-point k-mesh for the density of states): 11 s on 16 vCPUs (AMD EPYC).", "r²SCAN+SOC single point with density of states (15 atoms, 100 k-points, 800-point k-mesh for the density of states): 34 s on 16 vCPUs (AMD EPYC).", "Together these used 26 vCPU-minutes."]}}